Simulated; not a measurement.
{"formula": "Co5Mn3O16", "space_group": "Cm", "property": "electric field gradients and quadrupole couplings", "method": {"name": "r²SCAN+U (U = 2.3 eV on Co and 1.7 eV on Mn)", "program": "dft", "known_error": "In our tests on 74 crystals, none a known magnet or with a U, 83 quadrupole couplings lay typically 10% from the measured ones, but small ones can be far off, and in four salts with nearly degenerate d orbitals Fe's Mössbauer splittings were mostly 1.6 to 3 times too large."}, "notes": ["The gradients are for atoms at rest. Vzz is the tensor's principal value of largest size. A coupling is the size of eQVzz/h, for the isotope's tabulated quadrupole moment Q (Stone, IAEA, INDC(NDS)-0833, 2021). A site's number counts its element's sites in the structure's order.", "The gradients are those of the magnetic state, whose order, uneven filling of the orbitals or slight distortion can give a site a gradient or an asymmetry that the structure's symmetry forbids. Where it makes a site's atoms differ, the largest is given. An NQR line leaves out the hyperfine field of that order, which would split it.", "The remaining notes are on the crystal's structure and ground state.", "In our tests on oxides, the gap in r²SCAN with a U missed measured ones by 0.5 eV on average, and was about as often too wide as too narrow.", "r²SCAN+U can choose the wrong magnetic order, or give one to a crystal that really has none."], "caution": "Some of these results are doubtful; see the notes after them.", "structure": {"cell": {"a": 9.669, "b": 5.621, "c": 8.495, "beta": 90.85}, "sites": [["Co", "2a", 0, 0, 0], ["Co", "2a", 0.1664, 0, 0.2811], ["Co", "2a", 0.5014, 0, 0.7787], ["Co", "4b", 0.4177, 0.2485, 0.5015], ["Mn", "2a", 0.6663, 0, 0.5061], ["Mn", "4b", 0.2494, 0.2482, 0.006], ["O", "2a", 0.1675, 0, 0.8912], ["O", "2a", 0.3127, 0, 0.1402], ["O", "2a", 0.3566, 0, 0.6309], ["O", "2a", 0.5003, 0, 0.3909], ["O", "2a", 0.662, 0, 0.8952], ["O", "2a", 0.8341, 0, 0.1147], ["O", "2a", 0.8358, 0, 0.6141], ["O", "2a", 1.0018, 0, 0.3996], ["O", "4b", 0.0723, 0.2791, 0.6366], ["O", "4b", 0.0913, 0.2158, 0.136], ["O", "4b", 0.2514, 0.2484, 0.3961], ["O", "4b", 0.4175, 0.2515, 0.8956]], "relaxed_in": "r²SCAN+U (U = 2.3 eV on Co and 1.7 eV on Mn)", "starting_structure": "a calculated one from the Materials Project"}, "values": {"sites": {"Co1": {"Vzz_1e21_V_per_m2": -14.5, "asymmetry": 0.07, "Vzz_axis": "towards a neighbouring O", "isotope": "59Co", "quadrupole_coupling_size_MHz": 148, "highest_NQR_line_MHz": 31.6}, "Co2": {"Vzz_1e21_V_per_m2": 13.8, "asymmetry": 0.41, "Vzz_axis": "along c", "isotope": "59Co", "quadrupole_coupling_size_MHz": 140, "highest_NQR_line_MHz": 29.5}, "Co3": {"Vzz_1e21_V_per_m2": 12.4, "asymmetry": 0.76, "Vzz_axis": "along c", "isotope": "59Co", "quadrupole_coupling_size_MHz": 126, "highest_NQR_line_MHz": 25.3}, "Co4": {"Vzz_1e21_V_per_m2": -17.0, "asymmetry": 0.17, "Vzz_axis": "towards a neighbouring O", "isotope": "59Co", "quadrupole_coupling_size_MHz": 173, "highest_NQR_line_MHz": 36.9}, "Mn1": {"Vzz_1e21_V_per_m2": -4.01, "asymmetry": 0.12, "isotope": "55Mn", "quadrupole_coupling_size_MHz": 32.0, "highest_NQR_line_MHz": 9.58}, "Mn2": {"Vzz_1e21_V_per_m2": -2.79, "asymmetry": 0.26, "isotope": "55Mn", "quadrupole_coupling_size_MHz": 22.3, "highest_NQR_line_MHz": 6.59}, "O1": {"Vzz_1e21_V_per_m2": -4.23, "asymmetry": 0.75, "isotope": "17O", "quadrupole_coupling_size_MHz": 2.62, "highest_NQR_line_MHz": 0.722}, "O2": {"Vzz_1e21_V_per_m2": 4.94, "asymmetry": 0.71, "isotope": "17O", "quadrupole_coupling_size_MHz": 3.06, "highest_NQR_line_MHz": 0.848}, "O3": {"Vzz_1e21_V_per_m2": -4.27, "asymmetry": 0.19, "isotope": "17O", "quadrupole_coupling_size_MHz": 2.64, "highest_NQR_line_MHz": 0.788}, "O4": {"Vzz_1e21_V_per_m2": -4.94, "asymmetry": 0.46, "isotope": "17O", "quadrupole_coupling_size_MHz": 3.06, "highest_NQR_line_MHz": 0.883}, "O5": {"Vzz_1e21_V_per_m2": -7.75, "asymmetry": 0.81, "isotope": "17O", "quadrupole_coupling_size_MHz": 4.8, "highest_NQR_line_MHz": 1.31}, "O6": {"Vzz_1e21_V_per_m2": -3.66, "asymmetry": 0.7, "isotope": "17O", "quadrupole_coupling_size_MHz": 2.27, "highest_NQR_line_MHz": 0.63}, "O7": {"Vzz_1e21_V_per_m2": -4.53, "asymmetry": 0.49, "isotope": "17O", "quadrupole_coupling_size_MHz": 2.8, "highest_NQR_line_MHz": 0.806}, "O8": {"Vzz_1e21_V_per_m2": -9.29, "asymmetry": 0.37, "isotope": "17O", "quadrupole_coupling_size_MHz": 5.75, "highest_NQR_line_MHz": 1.68}, "O9": {"Vzz_1e21_V_per_m2": -5.99, "asymmetry": 0.61, "isotope": "17O", "quadrupole_coupling_size_MHz": 3.71, "highest_NQR_line_MHz": 1.05}, "O10": {"Vzz_1e21_V_per_m2": -5.44, "asymmetry": 0.66, "isotope": "17O", "quadrupole_coupling_size_MHz": 3.37, "highest_NQR_line_MHz": 0.943}, "O11": {"Vzz_1e21_V_per_m2": -7.99, "asymmetry": 0.72, "isotope": "17O", "quadrupole_coupling_size_MHz": 4.94, "highest_NQR_line_MHz": 1.37}, "O12": {"Vzz_1e21_V_per_m2": -8.54, "asymmetry": 0.61, "isotope": "17O", "quadrupole_coupling_size_MHz": 5.29, "highest_NQR_line_MHz": 1.49}}}, "ground_state": {"method": "r²SCAN+U", "program": "dft", "energy_above_hull_meV_per_atom": 150, "magnetic_order": "antiferromagnetic"}, "notes_on_the_results": {"notes": ["By Löwdin's projections, Co1's d orbitals hold 7.12 electrons, and dxy + dx²−y² − (dxz + dyz)/2 − dz² is −0.48, with z along the axis of Vzz; Co2's d orbitals hold 7.07 electrons, and dxy + dx²−y² − (dxz + dyz)/2 − dz² is +0.47, with z along the axis of Vzz; Co4's d orbitals hold 7.10 electrons, and dxy + dx²−y² − (dxz + dyz)/2 − dz² is −0.53, with z along the axis of Vzz. These counts move charge from anions to cations, so they compare only between sites with like neighbours, and to about 0.03 electron. A positive imbalance makes Vzz more positive, but uneven p orbitals, which aren't counted, often outweigh it.", "Where the asymmetry is near 1, Vzz's sign and axis say little.", "The remaining notes are on the crystal's structure and ground state.", "In rougher runs, whose k-points may differ, another magnetic order lies only 1.9 meV per Co or Mn atom above the one that is given, and has a gap in r²SCAN+U that is about 0.3 eV narrower.", "The electrons with a U may settle in several states, and this is the lowest that a search found in this cell."]}, "run_times": {"this_property": ["r²SCAN+U single point with electric field gradients (48 atoms, 96 k-points, spin-polarised): 8.1 min on 16 vCPUs (AMD EPYC).", "r²SCAN+U single point (48 atoms, 96 k-points, spin-polarised): 8.5 min on 16 vCPUs (AMD EPYC).", "Together these used 4.4 vCPU-hours."]}}